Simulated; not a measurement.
{"formula": "Mg2Pd5Au", "space_group": "I4/mmm", "property": "orbital make-up of the electronic states", "method": {"name": "r²SCAN, with Löwdin's projections of the states", "program": "our DFT code", "known_error": "In our tests on 61 crystals, our DFT code and VASP agreed within 0.05 eV on a centre and 1 point on a share nine times in ten, but another choice of orbitals often changes a share by 10 to 60% of itself, and typically moves a centre by 0.1 eV, or by 0.3 for an early metal's d and 0.7 for a metal's p."}, "notes": ["Our DFT code projects the states on free atoms' orbitals, made orthogonal by Löwdin's method, and our own script averages over energy, so counts and shares are approximate.", "A shell's centre is the mean energy of the middle 80% of its filled states, over all its element's atoms, and its marks are the means around their 10% and 90% points. Its count includes its share of the bonds, so a formally empty shell has one too.", "Energies are from the Fermi level, and states are counted down to −12 eV. A shell may have gaps between its marks, so its centre is a mean and needn't be a level. Weight in a distant band can pull a mark far out, and the centre too.", "Densities of states are of both spins, and are converged to about 5%, except beside narrow peaks and in dips. Those at the Fermi level are averaged over about 0.1 eV, so beside a steep edge they take in its tail.", "The rest of the states lies in shells that aren't named, such as most elements' outer s, or in no orbital, as between the atoms. Most metals' empty p shells aren't projected on, so their neighbours' counts and shares take in part of that weight.", "These states are calculated without spin–orbit coupling, which would split Au 5d."], "values": {"filled_shells": {"Pd 4d": {"electrons_per_atom": 9.5, "centre_eV": -2.44, "lower_mark_eV": -4.4, "upper_mark_eV": -0.8}, "Au 5d": {"electrons_per_atom": 9.8, "centre_eV": -4.49, "lower_mark_eV": -5.4, "upper_mark_eV": -1.9}}, "states_at_the_fermi_level_per_eV_per_atom": 0.81, "mean_states_per_eV_per_atom_in_ranges_from_the_fermi_level": {"−1.5 to 0 eV": 1.24, "−0.3 to 0 eV": 0.84, "0 to 0.3 eV": 0.55, "0 to 1.5 eV": 0.25}, "shares_at_the_fermi_level_percent": {"Pd 4d": 71, "Au 5d": 3, "the rest": 25}, "states_at_the_fermi_level_per_eV_per_atom_of_its_element": {"Pd 4d": 0.93, "Au 5d": 0.23}}, "structure": {"cell": {"a": 5.638, "c": 7.807}, "sites": [["Mg", "4c", 0, 0.5, 0], ["Pd", "2a", 0, 0, 0], ["Pd", "8f", 0.25, 0.25, 0.25], ["Au", "2b", 0, 0, 0.5]], "relaxed_in": "r²SCAN", "starting_structure": "a calculated one from the Alexandria database"}, "ground_state": {"method": "r²SCAN", "program": "our DFT code", "energy_above_hull_meV_per_atom": 13, "magnetic_order": "none"}, "notes_on_the_results": {"notes": ["Within 1.5 eV of the Fermi level the density of states, per eV and atom and averaged over about 0.1 eV, is highest (2.15) at −1.45 eV. Within 1.5 eV of the Fermi level it is lowest (0.14) at +1.30 eV."]}, "run_times": {"this_property": ["Our DFT code, r²SCAN single point with density of states (8 atoms, 9×9×9 k-mesh, 17×17×17 k-mesh for the density of states): 19 s on 16 vCPUs (AMD EPYC)."]}}